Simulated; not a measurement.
{"formula": "Li4BiScO6", "space_group": "C2", "property": "band gap", "method": {"name": "HSE06, without phonons or spin–orbit coupling, but for the values that name the coupling", "program": "dft", "known_error": "In our tests on 150 semiconductors to which it gave 1 to 4 eV, HSE06 missed the measured gap by 0.3 eV on average, and was up to about 1 eV too narrow in ionic ones."}, "notes": ["The change that spin–orbit coupling makes to the gap is from HSE06 made self-consistent with it.", "Coordinates of k are in the reciprocal axes of the conventional cell."], "values": {"band_gap_eV": 3.65, "gap_type": "indirect", "valence_top_at": "zone-boundary point k = (0, 1, 0)", "conduction_bottom_at": "Γ", "least_direct_gap_eV": 3.81, "least_direct_gap_at": "Γ", "band_gap_with_spin_orbit_eV": 3.67, "least_direct_gap_with_spin_orbit_eV": 3.84}, "structure": {"cell": {"a": 5.359, "b": 9.245, "c": 5.264, "beta": 110.03}, "sites": [["Li", "2a", 0, 0, 0], ["Li", "2a", 0, 0.3114, 0], ["Li", "2a", 0, 0.6561, 0], ["Li", "2b", 0, 0.1553, 0.5], ["Bi", "2b", 0, 0.4884, 0.5], ["Sc", "2b", 0, 0.8232, 0.5], ["O", "4c", 0.2321, 0.6551, 0.7428], ["O", "4c", 0.2472, 0.8293, 0.2614], ["O", "4c", 0.2456, 0.4832, 0.2638]], "relaxed_in": "r²SCAN", "starting_structure": "a calculated one from the Open Quantum Materials Database"}, "ground_state": {"method": "r²SCAN", "program": "dft", "energy_above_hull_meV_per_atom": 20, "band_gap_eV": 2.67, "band_gap_with_spin_orbit_eV": 2.7, "magnetic_order": "none"}, "run_times": {"this_property": ["HSE06 single point with band energies, 2 runs (12 atoms): 14 s (36 k-points, bands at 1 k-point) and 25 s (80 k-points, bands at 4 k-points) on 16 vCPUs (Intel Xeon).", "HSE06+SOC single point with band energies (12 atoms, 36 k-points, bands at 1 k-point): 2.1 min on 16 vCPUs (Intel Xeon).", "Together these used 45 vCPU-minutes."]}}